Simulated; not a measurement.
{"formula": "Ta2MnCoIr2Zn2", "space_group": "P-4m2", "property": "relaxed structure and formation energy", "method": {"name": "r²SCAN", "program": "dft", "known_error": "On magnetic metals in our tests, it missed measured formation enthalpies by 0.08 eV per atom and volumes by 2% on average. Its competing phases and elements may have used any of our builds. Put on one zero, their energies agreed within 0.13 meV per atom in nine of ten, but about one magnetic run in fifty ended in another state."}, "notes": ["A learned potential took the relaxation's first steps, and DFT finished it. No distortion of lower symmetry was looked for, except any that an order of spins or orbitals brings, so the crystal may be unstable against one.", "The values with spin–orbit coupling rest on a further run, with no atom moved and the spins started along c. All the others leave it out.", "The hull is built from a list of measured and predicted phases of these elements, in the same method. Most of those were relaxed by a learned potential and then loosely by DFT, which in a few left the potential's cell as it was.", "In our tests the cohesive energies of 22 transition metals missed by 0.4 eV per atom on average, and a compound carries its elements' errors in proportion.", "The states at the Fermi level are averaged over about 0.1 eV.", "A label such as Ir1 counts that element's sites, in the structure's order.", "Our list of phases has no other structure of this formula, so none was compared.", "r²SCAN puts the magnetic metals Cr, Fe and Co too low in energy beside many of their compounds, so one that has been made can seem unstable, most of all where that element is among its competing phases. In our tests, the formation energies of CoSb, Co₂P, Zr₂Co, HfCo₂, FeGe, FeSi and Cr₃Si lay about 0.1 to 0.2 eV per atom above measured ones, but those of Pt's alloys with Cr or Fe (CrPt₃, FePt, FePt₃ and Fe₃Pt) lay about as far below.", "r²SCAN can give a metal moments that are too large, or that the real one lacks, and can choose the wrong order."], "structure": {"cell": {"a": 4.326, "c": 6.177}, "sites": [["Ta", "2g", 0, 0.5, 0.2577], ["Mn", "1a", 0, 0, 0], ["Co", "1c", 0.5, 0.5, 0.5], ["Ir", "1b", 0.5, 0.5, 0], ["Ir", "1d", 0, 0, 0.5], ["Zn", "2g", 0, 0.5, 0.7458]], "relaxed_in": "r²SCAN", "before_relaxation": {"source": "a calculated one from the Open Quantum Materials Database", "space_group": "P-4m2", "cell": {"a": 4.32, "c": 6.114}, "sites": [["Ta", "2g", 0, 0.5, 0.2481], ["Mn", "1a", 0, 0, 0], ["Co", "1c", 0.5, 0.5, 0.5], ["Ir", "1b", 0.5, 0.5, 0], ["Ir", "1d", 0, 0, 0.5], ["Zn", "2g", 0, 0.5, 0.7498]]}}, "values": {"formation_energy_eV_per_atom": -0.413, "energy_above_hull_meV_per_atom": 27, "cohesive_energy_eV_per_atom": 5.55, "band_gap_eV": 0.0, "states_at_fermi_level_per_eV_per_atom": 0.3, "unenhanced_sommerfeld_coefficient_mJ_per_K2_per_mol_of_atoms": 0.71, "density_g_per_cm3": 14.23, "volume_Å3_per_atom": 14.45, "magnetic_order": "ferrimagnetic", "kind_of_order_is_decided_in_this_method": true, "net_moment_μB_per_formula_unit": 1.68, "formation_energy_with_spin_orbit_eV_per_atom": -0.416, "band_gap_with_spin_orbit_eV": 0.0, "states_at_fermi_level_with_spin_orbit_per_eV_per_atom": 0.31, "dimensions_of_bonding": 3, "is_polar": false, "nearest_neighbours_Å": {"Ta–Co": 2.63, "Ta–Ir": 2.63, "Co–Zn": 2.64, "Ir–Zn": 2.64, "Mn–Zn": 2.67}, "neighbours": {"Ta": "2 Co at 2.63 Å, 4 Ir (2 at 2.63 and 2 at 2.69 Å), 2 Mn at 2.69 Å and 6 Zn (1 at 3.01, 4 at 3.06 and 1 at 3.16 Å)", "Mn": "4 Zn at 2.67 Å, 4 Ta at 2.69 Å and 6 Ir (4 at 3.06 and 2 at 3.09 Å)", "Co": "4 Ta at 2.63 Å, 4 Zn at 2.64 Å and 6 Ir (4 at 3.06 and 2 at 3.09 Å)", "Ir1": "4 Zn at 2.67 Å, 4 Ta at 2.69 Å, 4 Mn at 3.06 Å and 2 Co at 3.09 Å", "Ir2": "4 Ta at 2.63 Å, 4 Zn at 2.64 Å, 4 Co at 3.06 Å and 2 Mn at 3.09 Å", "Zn": "2 Co at 2.64 Å, 4 Ir (2 at 2.64 and 2 at 2.67 Å), 2 Mn at 2.67 Å and 6 Ta (1 at 3.01, 4 at 3.06 and 1 at 3.16 Å)"}, "lowest_mixture_of_other_formulas": [{"formula": "TaIrZn", "space_group": "Cmcm", "share_of_atoms": 0.523, "formation_energy_eV_per_atom": -0.508, "structure_is_from": "Alexandria"}, {"formula": "TaMnCo2", "space_group": "Fm-3m", "share_of_atoms": 0.167, "formation_energy_eV_per_atom": -0.286, "structure_is_from": "our own calculations"}, {"formula": "TaIr2Zn", "space_group": "I4/mmm", "share_of_atoms": 0.136, "formation_energy_eV_per_atom": -0.64, "structure_is_from": "Alexandria"}, {"formula": "Mn2Co", "space_group": "I4/mmm", "share_of_atoms": 0.125, "formation_energy_eV_per_atom": -0.227, "structure_is_from": "our own calculations"}, {"formula": "Ir2Zn11", "space_group": "I-43m", "share_of_atoms": 0.049, "formation_energy_eV_per_atom": -0.225, "structure_is_from": "the Materials Project"}], "energy_above_that_mixture_meV_per_atom": 27}, "notes_on_the_results": {"notes": ["The formation energy is relative to bcc Ta, antiferromagnetic δ-Mn (lower in r²SCAN than its usual form), ferromagnetic fcc Co (lower in r²SCAN than its usual form), fcc Ir and hcp Zn.", "Its electrons could fill whole bands, but these overlap the next by at least 1.24 eV."]}, "run_times": {"relaxation_and_ground_state": ["The learned potential PET-OMat, first guess at the structure, which DFT may not use (8 atoms): 12 s on 4 vCPUs (AMD EPYC).", "r²SCAN single point, 8 runs (8 atoms, spin-polarised): from 14 s (96 k-points) to 48 s (768 k-points) on 4 vCPUs (AMD EPYC), summing to 3.2 min.", "r²SCAN single point, 6 runs (spin-polarised, light settings): from 17 s (16 atoms, 200 k-points) to 39 s (32 atoms, 128 k-points) on 16 vCPUs (AMD EPYC), summing to 2.4 min.", "r²SCAN relaxation, 4 runs (spin-polarised): from 16 s (8 atoms, 360 k-points, 5 steps) to 73 s (16 atoms, 180 k-points, 7 steps) on 16 vCPUs (AMD EPYC), summing to 2.3 min.", "r²SCAN single point with band energies (8 atoms, 768 k-points, bands at 186 k-points, spin-polarised): 26 s on 16 vCPUs (AMD EPYC).", "r²SCAN single point with density of states (8 atoms, 245 k-points, 1,960-point k-mesh for the density of states, spin-polarised): 23 s on 16 vCPUs (AMD EPYC).", "r²SCAN+SOC single point with density of states (8 atoms, 245 k-points, 1,960-point k-mesh for the density of states): 37 s on 16 vCPUs (AMD EPYC).", "Together these used 1.9 vCPU-hours."]}}